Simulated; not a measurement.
{"formula": "PbSO4", "space_group": "Pnma", "property": "relaxed structure and ground state", "method": {"name": "HSEsol", "program": "dft", "in_general": "The crystal is relaxed with density functional theory in a plane-wave PAW code, using HSEsol, a hybrid of PBEsol with a quarter of exact exchange at short range, with spin. DFT starts from a learned potential's guess (PET-MAD or PET-OMat) where that lies near the starting structure, and from the starting structure too where the guess goes far. A few collinear magnetic orders are tried wherever a moment survives, and the relaxation keeps the starting symmetry unless such an order lowers it. All this is at 0 K, for perfectly ordered crystals, without zero-point energy, spin–orbit coupling, a Hubbard U or long-range dispersion forces. Here r²SCAN relaxes each crystal first and searches its magnetic orders. HSEsol then relaxes it again on a coarser k-mesh, and its energy is corrected to the usual mesh by the change that r²SCAN shows between the two. In HSE06, where we tested it, that leaves an error of about 2 meV per atom in an insulator, and up to 20 in a metal. Where both functionals give a crystal no moments and a gap of over 0.15 eV, and r²SCAN shows that the coarser mesh displaces its structure, that is corrected in the same way.", "caveats": ["Spin–orbit coupling, which is left out, may narrow this gap. In our tests on 186 insulators with lead, pooled over methods from PBE and r²SCAN to hybrids and G₀W₀, it took 0.3 eV off the gap in the median, and up to 1.4.", "HSEsol keeps HSE06's screening length, which HSE06's authors chose partly by its agreement with 13 solids' measured band gaps, and this crystal may have been among them."]}, "values": {"volume_Å3_per_atom": 13.08, "density_g_per_cm3": 6.42, "formation_energy_eV_per_atom": -1.559, "band_gap_eV": 5.54, "least_direct_gap_eV": 5.86, "magnetic_order": "none"}, "structure": {"cell": {"a": 8.4, "b": 5.385, "c": 6.94}, "sites": [["Pb", "4c", 0.1955, 0.25, 0.171], ["S", "4c", 0.065, 0.25, 0.681], ["O", "4c", 0.1946, 0.25, 0.5383], ["O", "4c", 0.4081, 0.25, 0.9078], ["O", "8d", 0.0823, 0.0265, 0.8038]], "relaxed_in": "HSEsol", "starting_structure": "a measured one from the Crystallography Open Database", "before_relaxation": {"space_group": "Pnma", "cell": {"a": 8.48, "b": 5.398, "c": 6.958}, "sites": [["Pb", "4c", 0.1878, 0.25, 0.1672], ["S", "4c", 0.0638, 0.25, 0.6837], ["O", "4c", 0.1928, 0.25, 0.5474], ["O", "4c", 0.4079, 0.25, 0.9047], ["O", "8d", 0.0809, 0.0253, 0.809]]}}, "measured": ["Measured at an unlisted temperature: a = 8.480 Å, b = 5.398 Å and c = 6.958 Å (Antao, American Mineralogist, 2012; COD 9015524). The relaxed volume is 1.4% smaller. In the measured cell, the relaxed fractional coordinates put every atom within 0.07 Å of its measured place."], "notes_on_the_results": {"notes": ["Relaxed PbSO₄: space group Pnma, 24 atoms in the primitive cell, 13.08 Å³ per atom, 6.42 g/cm³", "Neighbours: Pb has 10 O at 2.55 to 2.99 Å [2 more O at 3.27 Å]. S has 4 O (1 at 1.45, 1 at 1.47 and 2 at 1.48 Å). O1 has 1 S at 1.47 Å and 3 Pb (1 at 2.55 and 2 at 2.99 Å). O2 has 1 S at 1.45 Å and 1 Pb at 2.55 Å (S–O–Pb 159°). O3 has 1 S at 1.48 Å and 3 Pb (1 at 2.56, 1 at 2.77 and 1 at 2.97 Å).", "Formation energy: −1.559 eV per atom, from fcc Pb (space group Fm-3m), orthorhombic S₈ (space group Fddd) and O₂ molecules.", "Magnetism: no moments.", "r²SCAN had relaxed the crystal to 13.33 Å³ per atom.", "Band gap (HSEsol): 5.54 eV, indirect, from a point near k = (0, 0.22, 0) to the zone-boundary point k = (0, 0.5, 0.5). The least direct gap is 5.86 eV, at the zone-boundary point k = (0, 0.5, 0.5). Spin–orbit coupling, which is left out, may narrow this gap. In our tests on 186 insulators with lead, pooled over methods from PBE and r²SCAN to hybrids and G₀W₀, it took 0.3 eV off the gap in the median, and up to 1.4. On this structure r²SCAN's gap is 4.77 eV, and its least direct gap is 5.04 eV. Here k is in the reciprocal axes of the conventional cell."]}, "run_times": {"this_calculation": ["r²SCAN single point, 3 runs (24 atoms): from 9 s (12 k-points) to 35 s (36 k-points, spin-polarised) on 4 vCPUs (AMD EPYC), summing to 63 s.", "r²SCAN relaxation, 2 runs (24 atoms): 10 s (120 k-points, 2 steps) and 30 s (36 k-points, 10 steps) on 16 vCPUs (AMD EPYC).", "HSEsol relaxation (24 atoms, 12 k-points, 12 steps): 9.4 min on 16 vCPUs (AMD EPYC).", "r²SCAN single point with band energies, 2 runs (24 atoms, 36 k-points): 5 s (bands at 29 k-points) and 7 s (bands at 74 k-points) on 16 vCPUs (AMD EPYC).", "r²SCAN single point with band energies, 2 runs (24 atoms, 36 k-points): 19 s (bands at 10 k-points) and 25 s (bands at 17 k-points) on 4 vCPUs (Intel Xeon).", "HSEsol single point with band energies (24 atoms, 24 k-points, bands at 4 k-points): 80 s on 16 vCPUs (Intel Xeon).", "Together these used 3.2 vCPU-hours."]}}